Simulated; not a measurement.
{"formula": "MgCdO2", "space_group": "R-3m", "property": "point defect", "of": {"defect": "Mn on Mg's site"}, "method": {"name": "HSE06 supercell at one k-point, with the atoms held where r²SCAN left them after a search in PBEsol, and corrected for its size", "program": "VASP 6.6.1, with our DFT code for the band gap and the permittivities, and pydefect 0.10.1 for the correction", "known_error": "Twelve levels of V to Ni in five semiconductors, none an oxide or halide, lay 0.2 eV too near the valence band on average and up to 0.75."}, "notes": ["Charges from +3 to −1 were calculated, in a supercell of 72 atoms whose images lie 9.5 Å apart. There, at one mean-value k-point, away from Γ, VASP relaxed 26 defect structures with PBEsol, and then, with r²SCAN, the best at each charge that the defect held. A relaxation stops, often at its first step in the second functional, once it is predicted to gain under 4 meV more in the first or 8 meV in the second, and that gain is counted. One that runs out of steps may have up to 50 meV left. The size correction (after Kumagai and Oba) uses a static permittivity of 13.5 to 14.9 by axis.", "VASP then ran HSE06 on four of the defect's structures and on the perfect cell, with the atoms held. Those are the states that were stable in r²SCAN or might become so, with any other spin that lay lowest in PBEsol but that neither of the two could hold, and the hybrid hasn't tested any other charge. The valence-band top is the perfect cell's highest level, moved by r²SCAN's step from its k-point to the true top, and the gap of 2.9 eV is HSE06's by our DFT code.", "Where Mn has a partly filled d or f shell, its levels are less sure, since its structures and spins come from semilocal functionals, and a hybrid too can misplace such a shell.", "Only the nearest neighbours are listed, so longer bonds may be left out.", "The remaining notes are on the crystal's structure and ground state.", "The gap of an oxide of Zn, Cd, In or tetravalent Sn in r²SCAN is often half the real one."], "caution": "Some of these results are doubtful; see the notes after them.", "values": {"host_band_gap_eV": 2.93, "stable_charges": [2, 1, 0], "transition_levels": [{"charges": "+2/+1", "above_valence_band_eV": 1.51, "below_conduction_band_eV": 1.42}, {"charges": "+1/0", "above_valence_band_eV": 2.12, "below_conduction_band_eV": 0.81}]}, "structure": {"cell": {"a": 3.139, "c": 15.717}, "sites": [["Mg", "3a", 0, 0, 0], ["Cd", "3b", 0, 0, 0.5], ["O", "6c", 0, 0, 0.2604]], "relaxed_in": "r²SCAN", "starting_structure": "a calculated one from the Open Quantum Materials Database"}, "ground_state": {"method": "r²SCAN", "program": "our DFT code", "energy_above_hull_meV_per_atom": 59, "magnetic_order": "none"}, "notes_on_the_results": {"notes": ["As the Fermi level rises through the gap, the defect's charge goes from +2 to +1, then 0. (+2/+1) lies 1.51 eV above the valence-band top and 1.42 eV below the conduction-band bottom. (+1/0) lies 2.12 eV above the valence-band top and 0.81 eV below the conduction-band bottom. No negative state was found to be stable in the gap.", "Counting from the valence-band top, the study from r²SCAN's energies, in the same gap, has (+2/+1) at 2.10 eV; (+1/0) at 2.53 eV.", "At a charge of +2, with three unpaired electrons and 92% of the atoms' spin on one Mn, it has 6 O at 1.97 Å, where Mg had 6 O at 2.14 Å. At a charge of +1, with four unpaired electrons and 95% of the atoms' spin on one Mn, it has 6 O at 1.96 to 2.16 Å, where Mg had 6 O at 2.14 Å. At a charge of 0, with five unpaired electrons and 95% of the atoms' spin on one Mn, it has 6 O at 2.20 Å, where Mg had 6 O at 2.14 Å.", "In HSE06 some of the charge is in a band at a charge of −1, so that state is left out.", "HSE06 often makes so wide a gap too narrow, by a few tenths of an eV or, in the widest, by over 2 eV, so levels may lie further from one edge or both than is given, and one just inside the true gap may be missed."]}, "run_times": {"this_property": ["Our DFT code, r²SCAN single point (4 atoms, 256 k-points): 2 s on 4 vCPUs (Intel Xeon 6975P-C).", "Our DFT code, HSE06 single point with band energies (4 atoms, 256 k-points, bands at 2 k-points): 16 s on 16 vCPUs (AMD EPYC).", "Our DFT code, r²SCAN single point with band energies (4 atoms, 500 k-points, bands at 4 k-points): 9 s on 4 vCPUs (Intel Xeon Platinum 8124M).", "Our DFT code, r²SCAN DFPT Γ-point phonons, permittivity and Born charges with their ground state (4 atoms, 432 k-points, further k-points of its own for the field's response): 20 s on 4 vCPUs (Intel Xeon 6975P-C).", "pydefect, finite-size charge corrections, 30 runs: 2 to 3 s each on 4 vCPUs, summing to 66 s.", "Its runs, timed or not, include those on the perfect crystal, and the semilocal search for the defect's structures."]}}